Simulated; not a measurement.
{"formula": "MoCoP", "space_group": "P-62m", "property": "optical response and colour of a metal", "method": {"name": "r²SCAN", "program": "dft", "known_error": "In our tests on 21 metals, its reflectance near 633 nm missed the measured one by 4 percentage points in the median, but by 19 to 28 in copper, TiN and AuAl₂, and in an earlier test by 38 in VN."}, "notes": ["The spectrum is that of independent particles, without local fields or spin–orbit coupling. The free electrons' damping isn't calculated, but taken as 0.1 eV. The transitions between bands are smeared by 0.1 eV, and their lifetimes, which would smooth peaks and dips, are left out.", "A reflectance is a flat surface's at normal incidence, and the colour is that of its mirror reflection in daylight. They and ε are means over polarisations. The film is free-standing and has that mean ε, and the sunlight is AM1.5G. The sphere is far smaller than the wavelength, and a value for a range is a mean over photon energy.", "These are the figures of the magnetic order that is given, and can change much with that order. The plasma energy and colour can be far off if the moments are false.", "The lowest plasmon is taken as the first energy at which ε₁ rises through zero with an ε₂ under 2, or under 5 if that zero is sharp. The strongest peak of energy loss can lie far higher. Over 8 eV ε₁ often grazes zero, so the plasmon can be many eV wide, and another zero could have counted. Its energy hasn't been tested against measurement.", "The remaining notes are on the crystal's structure and ground state.", "r²SCAN puts the magnetic metals Cr, Fe and Co too low in energy beside many of their compounds, so one that has been made can seem unstable, most of all where that element is among its competing phases."], "caution": "The crystal's structure or ground state is in some doubt; see the notes after the results.", "structure": {"cell": {"a": 5.759, "c": 3.749}, "sites": [["Mo", "3f", 0.4092, 0, 0], ["Co", "3g", 0.7438, 0, 0.5], ["P", "1a", 0, 0, 0], ["P", "2d", "1/3", "2/3", 0.5]], "relaxed_in": "r²SCAN", "starting_structure": "a calculated one from the Alexandria database"}, "values": {"unscreened_plasma_energy_of_free_electrons_eV": 2.12, "polarisation_of_plasmon_and_onset": "none, as they are those of the mean ε", "lowest_plasmon_eV": 23.94, "interband_onset_eV": null, "reflectance_percent": {"450 nm": 52, "550 nm": 52, "633 nm": 52, "650 nm": 52}, "permittivity_at_633_nm": {"ε1": 8.6, "ε2": 23}, "interband_ε2": {"0.5 eV": 53, "0.75 eV": 34, "1 eV": 47, "1.25 eV": 41, "1.5 eV": 34, "2 eV": 24, "3 eV": 18, "5 eV": 12}, "colour_CIELAB": {"L*": 77, "a*": 1, "b*": 1, "C*": 1}, "sunlight_absorbed_by_an_opaque_piece_percent": 44, "daylight_through_a_10_nm_film_percent": 19, "width_of_hyperbolic_range_eV": 0.0, "absorption_of_a_small_sphere_in_water_um2_per_um3": {"400 to 700 nm": 11, "700 to 1350 nm": 3.8}, "mean_interband_ε2_from_800_to_2500_nm": 41}, "ground_state": {"method": "r²SCAN", "program": "dft", "energy_above_hull_meV_per_atom": 7, "magnetic_order": "ferromagnetic", "kind_of_order_is_decided_in_this_method": false}, "notes_on_the_results": {"notes": ["The mean ε₁ first rises through zero at 0.21 eV, but with an ε₂ of 88 that is too damped to count as a plasmon. The lowest zero that is sharp, or has little loss, is the plasmon at 23.94 eV.", "Up to 8 eV, the mean ε₂ of the transitions between bands has a local peak of 47 at 1.0 eV. It is already over 1 at 0.3 eV, the lowest energy that is looked at, so no onset is given. A clear window, in which it stays under 1 just above the plasmon, is looked for only where the plasmon lies under 5 eV.", "At 633 nm, depending on the polarisation, it reflects 54% across c and 49% along c, a contrast of 5 points.", "The absorption of a small sphere of it in water has no strong, clear peak between 0.5 and 5 eV, but rises to 43 μm² per μm³ by 5 eV. The sphere's plasmon needs ε₁ near −3.5 and a small ε₂.", "From 4.66 eV to 5.62 eV, ε₁ is negative for one polarisation and positive for another, and that is the widest of several such stretches. But to count as hyperbolic it has to be larger in size than ε₂ in both, and no such range is 0.05 eV wide. Within that stretch it comes nearest at 4.95 eV, where ε is −1.5 + 12i across c and 1.8 + 13i along c.", "The remaining notes are on the crystal's structure and ground state.", "The crystal lies 7 meV per atom above another structure of this formula, one from the Materials Project in space group Pnma.", "The magnetic order is undecided, since the lowest states are too close to rank with confidence. DFT often gives a metal weak moments that the real one lacks, so this one's may not be real."]}, "run_times": {"this_property": ["r²SCAN single point with independent-particle optics (9 atoms, 1,300 k-points, 122 bands, k·p interpolation between the k-points, spin-polarised): 4.0 min on 4 vCPUs (AMD EPYC)."]}}